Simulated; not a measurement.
{"formula": "Y2Ga3Si2", "space_group": "C2/m", "property": "relaxed structure and formation energy", "method": {"name": "r²SCAN", "program": "dft", "known_error": "On alloys and other crystals with few anions or none in our tests, it missed measured formation enthalpies by 0.05 eV per atom and volumes by 1.5% on average. Its competing phases and elements may have used any of our builds. Put on one zero, their energies agreed within 0.13 meV per atom in nine of ten, but about one magnetic run in fifty ended in another state."}, "notes": ["A learned potential took the relaxation's first steps, and DFT finished it. No distortion of lower symmetry was looked for, except any that an order of spins or orbitals brings, so the crystal may be unstable against one.", "The hull is built from a list of measured and predicted phases of these elements, in the same method. Most of those were relaxed by a learned potential and then loosely by DFT, which in a few left the potential's cell as it was.", "In our tests the cohesive energies of 22 transition metals missed by 0.4 eV per atom on average, and a compound carries its elements' errors in proportion.", "The states at the Fermi level are averaged over about 0.1 eV.", "A label such as Ga1 counts that element's sites, in the structure's order.", "The formation energy is relative to hcp Y (ferromagnetic in r²SCAN, unlike the real metal; the moments lower that metal by about 40 meV per Y atom), α-Ga and diamond Si.", "Our list of phases has no other structure of this formula, so none was compared."], "values": {"formation_energy_eV_per_atom": -0.57, "energy_above_hull_meV_per_atom": 82, "cohesive_energy_eV_per_atom": 4.3, "band_gap_eV": 0.0, "states_at_fermi_level_per_eV_per_atom": 0.25, "unenhanced_sommerfeld_coefficient_mJ_per_K2_per_mol_of_atoms": 0.58, "density_g_per_cm3": 5.49, "volume_Å3_per_atom": 19.16, "magnetic_order": "none", "dimensions_of_bonding": 3, "is_polar": false, "nearest_neighbours_Å": {"Si–Si": 2.33, "Ga–Si": 2.6, "Y–Si": 2.91}, "neighbours": {"Y": "5 Si (1 at 2.91, 2 at 2.98 and 2 at 3.04 Å) and 7 Ga at 2.97 to 3.52 Å", "Ga1": "2 Si at 2.77 Å, 4 Y at 2.97 Å and 6 Ga (2 at 3.07 and 4 at 3.13 Å)", "Ga2": "2 Si at 2.60 Å, 5 Ga (2 at 2.82, 1 at 3.07 and 2 at 3.13 Å) and 5 Y at 3.14 to 3.52 Å", "Si": "1 Si at 2.33 Å, 3 Ga (2 at 2.60 and 1 at 2.77 Å) and 5 Y (1 at 2.91, 2 at 2.98 and 2 at 3.04 Å)"}, "shortest_distances_of_other_pairs_Å": {"Y–Y": 3.8}, "lowest_mixture_of_other_formulas": [{"formula": "Y2Ga3Si", "space_group": "Pmm2", "share_of_atoms": 0.857, "formation_energy_eV_per_atom": -0.76, "structure_is_from": "Alexandria"}, {"formula": "Si", "share_of_atoms": 0.143}], "energy_above_that_mixture_meV_per_atom": 82}, "structure": {"cell": {"a": 10.278, "b": 4.037, "c": 6.605, "beta": 101.73}, "sites": [["Y", "4i", 0.3811, 0, 0.6861], ["Ga", "2a", 0, 0, 0], ["Ga", "4i", 0.304, 0, 0.1412], ["Si", "4i", 0.0929, 0, 0.6346]], "relaxed_in": "r²SCAN", "before_relaxation": {"source": "a calculated one from the Alexandria database", "space_group": "C2/m", "cell": {"a": 10.292, "b": 4.059, "c": 6.659, "beta": 101.56}, "sites": [["Y", "4i", 0.3814, 0, 0.6849], ["Ga", "2a", 0, 0, 0], ["Ga", "4i", 0.304, 0, 0.142], ["Si", "4i", 0.0935, 0, 0.6332]]}}, "notes_on_the_results": {"notes": ["The relaxed crystal is itself among the listed phases, one built by analogy with a form of Y₂Al₃Si₂.", "No moments survive from a start with parallel spins."]}, "run_times": {"relaxation_and_ground_state": ["The learned potential PET-MAD, first guess at the structure, which DFT may not use (7 atoms): 15 s on 4 vCPUs (AMD EPYC).", "r²SCAN single point, 3 runs (7 atoms): from 9 s (288 k-points, light settings) to 16 s (288 k-points, spin-polarised, light settings) on 4 vCPUs (AMD EPYC), summing to 35 s.", "r²SCAN single point (7 atoms, 750 k-points): 7 s on 16 vCPUs (AMD EPYC).", "r²SCAN relaxation, 2 runs (7 atoms): 9 s (288 k-points, 6 steps) and 15 s (750 k-points, 4 steps) on 16 vCPUs (AMD EPYC).", "r²SCAN single point with band energies (7 atoms, 360 k-points, bands at 432 k-points): 10 s on 16 vCPUs (AMD EPYC).", "Together these used 14 vCPU-minutes."]}}